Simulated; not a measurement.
{"formula": "Rb2Se2", "space_group": "P-62m", "property": "surface energy and band edges", "of": {"face": "(0 0 0 1)", "termination": "half a plane of Rb, with Se at 1.20 Å beneath it as cut"}, "method": {"name": "r²SCAN+rVV10 on a slab", "program": "dft"}, "notes": ["The cut leaves half of one plane on each side, and a face that ends in a whole plane can have very different values.", "The cut breaks 12.1 Rb–Se (3.48 to 3.54 Å) and 1.3 Se–Se (2.40 Å) bonds per nm², for the two new faces together.", "The slab is bare and stoichiometric. A learned potential (PET-OMat) chose its cut and starting positions, from which r²SCAN+rVV10 relaxed it, with its middle held.", "The remaining notes are on the crystal's structure and ground state.", "A real form can lie above another if it is made at high pressure or temperature. DFT can also misrank two forms, as r²SCAN puts rutile above anatase, and hcp Co above bcc.", "The gap in r²SCAN+rVV10 is typically 20 to 30% too narrow, by our tests."], "caution": "Some of these results are doubtful; see the notes after them.", "values": {"surface_energy_J_per_m2": null, "ionisation_energy_eV": null, "electron_affinity_eV": null}, "structure": {"cell": {"a": 9.272, "c": 6.145}, "sites": [["Rb", "3f", 0.3134, 0, 0], ["Rb", "3g", 0.6479, 0, 0.5], ["Se", "2e", 0, 0, 0.3045], ["Se", "4h", "1/3", "2/3", 0.1969]], "relaxed_in": "r²SCAN+rVV10", "starting_structure": "a calculated one from the Materials Project", "slab": {"atoms": 72, "thickness_A": 18.4, "surface_cell": {"a": 9.27, "b": 16.06, "gamma": 90.0}}}, "ground_state": {"method": "r²SCAN+rVV10", "program": "dft", "energy_above_hull_meV_per_atom": 14, "magnetic_order": "none"}, "notes_on_the_results": {"notes": ["More than 3.5 Å below the face, neighbouring atoms move 0.7 Å against each other as the slab relaxes, so it may no longer be a piece of this crystal. So its figures are unreliable, and none is given as a value.", "The remaining notes are on the crystal's structure and ground state.", "The crystal lies 14 meV per atom above another structure of this formula, one built by analogy with a form of RbTe, in space group Pbam."], "on_the_method": {"known_error": "None applies, since it gives no value."}}, "run_times": {"this_property": ["The learned potential PET-OMat, first guess at the structure, which DFT may not use (12 atoms): 11 s on 4 vCPUs (AMD EPYC).", "The learned potential PET-OMat, screening and relaxations of candidate slabs, 3 runs (at most 128 atoms): from 49 s (1 face) to 4.3 min (11 faces) on 16 vCPUs, summing to 6.8 min.", "r²SCAN+rVV10 single point, 18 runs: from 14 s (12 atoms, 396 k-points) to 6.2 min (120 atoms, 20 k-points, cell with vacuum) on 16 vCPUs (AMD EPYC), summing to 24 min.", "r²SCAN+rVV10 single point, 6 runs: from 16 s (12 atoms, 36 k-points) to 25 s (36 atoms, 2 k-points, cell with vacuum) on 4 vCPUs (AMD EPYC), summing to 1.9 min.", "r²SCAN+rVV10 relaxation in a fixed cell, 6 runs (cell with vacuum): from 22 s (24 atoms, 6 k-points, 5 steps) to 6.9 min (72 atoms, 6 k-points, 16 steps) on 16 vCPUs, summing to 11 min.", "r²SCAN+rVV10 single point with band energies, 3 runs (bands at 14 k-points, cell with vacuum): from 68 s (36 atoms, 12 k-points) to 3.4 min (72 atoms, 8 k-points) on 16 vCPUs (AMD EPYC), summing to 6.0 min.", "r²SCAN+rVV10 single point with band energies, 2 runs (12 atoms, bands at 1 k-point): 13 s (45 k-points) and 16 s (36 k-points) on 4 vCPUs (AMD EPYC).", "HSE06 single point with band energies (12 atoms, 45 k-points, bands at 1 k-point): 24 s on 16 vCPUs (AMD EPYC).", "HSE06 single point, 2 runs (cell with vacuum): 32 s (24 atoms, 4 k-points) and 36 s (36 atoms, 2 k-points) on 16 vCPUs (AMD EPYC).", "Together these used 13 vCPU-hours.", "These runs were for 6 cuts of its faces together."]}}